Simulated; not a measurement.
{"formula": "Hf2Ni2Cu", "space_group": "P4/mbm", "property": "relaxed structure and formation energy", "method": {"name": "r²SCAN", "program": "dft", "known_error": "On alloys and other crystals with few anions or none in our tests, it missed measured formation enthalpies by 0.05 eV per atom and volumes by 1.5% on average. Its competing phases and elements may have used any of our builds. Put on one zero, their energies agreed within 0.13 meV per atom in nine of ten, but about one magnetic run in fifty ended in another state."}, "notes": ["A learned potential took the relaxation's first steps, and DFT finished it. No distortion of lower symmetry was looked for, except any that an order of spins or orbitals brings, so the crystal may be unstable against one.", "The values with spin–orbit coupling rest on a further run, with no atom moved. All the others leave it out.", "The hull is built from a list of measured and predicted phases of these elements, in the same method. Most of those were relaxed by a learned potential and then loosely by DFT, which in a few left the potential's cell as it was.", "In our tests the cohesive energies of 22 transition metals missed by 0.4 eV per atom on average, and a compound carries its elements' errors in proportion.", "The states at the Fermi level are averaged over about 0.1 eV.", "The formation energy is relative to hcp Hf, ferromagnetic fcc Ni and fcc Cu.", "Our list of phases has no other structure of this formula, so none was compared."], "structure": {"cell": {"a": 6.832, "c": 3.266}, "sites": [["Hf", "4g", 0.1746, 0.6746, 0], ["Ni", "4h", 0.3737, 0.8737, 0.5], ["Cu", "2b", 0, 0, 0.5]], "relaxed_in": "r²SCAN", "before_relaxation": {"source": "a calculated one from the Alexandria database", "space_group": "P4/mbm", "cell": {"a": 6.885, "c": 3.287}, "sites": [["Hf", "4g", 0.1745, 0.6745, 0], ["Ni", "4h", 0.3735, 0.8735, 0.5], ["Cu", "2b", 0, 0, 0.5]]}}, "values": {"formation_energy_eV_per_atom": -0.356, "energy_above_hull_meV_per_atom": 69, "cohesive_energy_eV_per_atom": 5.54, "band_gap_eV": 0.0, "states_at_fermi_level_per_eV_per_atom": 0.63, "unenhanced_sommerfeld_coefficient_mJ_per_K2_per_mol_of_atoms": 1.48, "density_g_per_cm3": 11.72, "volume_Å3_per_atom": 15.25, "magnetic_order": "none", "formation_energy_with_spin_orbit_eV_per_atom": -0.363, "band_gap_with_spin_orbit_eV": 0.0, "states_at_fermi_level_with_spin_orbit_per_eV_per_atom": 0.59, "dimensions_of_bonding": 3, "is_polar": false, "nearest_neighbours_Å": {"Ni–Ni": 2.44, "Hf–Ni": 2.52, "Ni–Cu": 2.7}, "neighbours": {"Hf": "6 Ni (2 at 2.52 and 4 at 2.65 Å), 4 Cu at 3.01 Å and 2 Hf at 3.27 Å", "Ni": "1 Ni at 2.44 Å, 6 Hf (2 at 2.52 and 4 at 2.65 Å) and 2 Cu at 2.70 Å", "Cu": "4 Ni at 2.70 Å, 8 Hf at 3.01 Å and 2 Cu at 3.27 Å"}, "lowest_mixture_of_other_formulas": [{"formula": "HfNiCu", "space_group": "Cmcm", "share_of_atoms": 0.6, "formation_energy_eV_per_atom": -0.376, "structure_is_by_analogy": true}, {"formula": "HfNi", "space_group": "Cmcm", "share_of_atoms": 0.4, "formation_energy_eV_per_atom": -0.5, "structure_is_from": "the Materials Project"}], "energy_above_that_mixture_meV_per_atom": 69}, "notes_on_the_results": {"notes": ["No lower state came from starting with parallel or opposed spins."]}, "run_times": {"relaxation_and_ground_state": ["The learned potential PET-OMat, first guess at the structure, which DFT may not use (10 atoms): 8 s on 4 vCPUs (AMD EPYC).", "r²SCAN single point, 11 runs: from 10 s (10 atoms, 275 k-points, light settings) to 61 s (20 atoms, 108 k-points, spin-polarised, light settings) on 4 vCPUs (Intel Xeon), summing to 5.2 min.", "r²SCAN single point (20 atoms, 108 k-points, spin-polarised, light settings): 34 s on 16 vCPUs (Intel Xeon).", "r²SCAN relaxation (10 atoms, 252 k-points, 6 steps): 33 s on 4 vCPUs (Intel Xeon).", "r²SCAN relaxation (10 atoms, 550 k-points, 5 steps): 22 s on 16 vCPUs (Intel Xeon).", "r²SCAN single point with band energies (10 atoms, 300 k-points, bands at 160 k-points): 18 s on 16 vCPUs (Intel Xeon).", "r²SCAN single point with density of states (10 atoms, 108 k-points, 864-point k-mesh for the density of states): 37 s on 4 vCPUs (Intel Xeon).", "r²SCAN+SOC single point with density of states (10 atoms, 108 k-points, 864-point k-mesh for the density of states): 27 s on 16 vCPUs (Intel Xeon).", "Together these used 53 vCPU-minutes."]}}